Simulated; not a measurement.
{"material": "amorphous SiO₂/largely crystalline HfO₂ with an oxide layer of B, at 3.6×10¹⁴ cations/cm²", "family": "thinner and thicker dipole layers between amorphous silica and largely crystalline hafnia", "design": {"dopant": "B", "codopant": null, "share": 50, "cations": 4}, "added_cations_1e14_per_cm2": {"B": 3.63}, "method": "Learned potentials made this structure. NEP89 quenched the two films, and PET-MAD relaxed them, and then, with every mass set to 25 u, melted the middle of the stack at 5000 K, held it at 3200 K for 4.5 ps, cooled it to 1400 K in 9 ps and then to 100 K, and relaxed it. r²SCAN at 500 eV (PAW, Γ point, dipole correction) then relaxed it for up to 12 steps, towards 0.12 eV/Å. Atoms tagged 0 stayed where the potentials put them, and those tagged 2 moved as one body. The undoped stacks' and crystalline oxides' values were calculated beforehand in the DFT code, with the same PAW files. A threshold shift is the vacuum step of a blank, which is the same stack with a layer of HfO₂, less this stack's. The blank's layer has as many cations as this one. What HSE06 adds to the blank is taken from a blank with eight. No cell was tested for whether bonds still join the silica to the hafnia.", "check_against_measurements": "At this dose the method failed its check. With La, Al and Y, mean shifts from the blank were 0.165 V off, where predicting no shift gives 0.166, though the three came out in the measured order. From the stack with no layer, which wasn't the check's zero, they were 0.05 V off. The measured values were interpolated or scaled from other doses, and the other elements and quantities are unchecked at this one. No measured shift was compared for B.", "limits": "There is no silicon channel, gate metal or fixed charge, and the layer was put at the interface by hand. The potentials have no explicit long-range electrostatics. PET-MAD's energies favour large dipoles more than r²SCAN's do, so it probably exaggerates differences between layers. The slab's free faces can set its gap. The melt's height is fixed by an assumed volume for each oxide, which the added thickness mostly repeats.", "note": "This is one small glass. Its step scatters from glass to glass by 0.6 to 1.2 V, depending on the layer, so only the mean of many is a prediction. A state's shares are as the DFT code divides it among the atoms, and another division would give other shares.", "zero_of_the_shifts": "The blank only adds HfO₂ to HfO₂, which should shift nothing, yet its vacuum step lies 0.21 ± 0.05 V from that of the stack with no layer, for an unknown cause. So the zero of these shifts is unsure by about that much, and those from the blank were mostly more negative than the measured ones. This layer's mean shift is negative from the blank and positive from the stack with no layer, so the calculation doesn't show which way it moves a threshold.", "threshold_shift_of_all_cells_V": {"mean": -0.098, "standard_error": 0.08, "cells": 127, "mean_from_the_stack_with_no_layer": 0.111}, "r2SCAN": {"vacuum_step_hafnia_less_silica_eV": -2.256, "slab_gap_eV": 3.744, "highest_filled_state_shares": {"Si": 0.01, "O": 0.94, "Hf": 0.02, "B": 0.02}, "lowest_empty_state_shares": {"Si": 0.0, "O": 0.49, "Hf": 0.51, "B": 0.0}, "threshold_shift_V": 0.543, "largest_force_left_eV_per_angstrom": 0.497, "dopants": {"B": {"effective_coordination_number": 2.98, "oxygen_bond_angstrom": 1.379, "share_of_its_oxygens_on_Si": 0.45, "share_of_its_oxygens_on_Hf": 0.45}}, "Si_O_Si_bridges": 44, "oxygens_on_one_Si": 8, "O_O_bonds": 0}, "structure_from_the_learned_potentials": {"cell_angstrom": [10.5, 10.5, 28.0], "elements": "Si O Si O O O O Si Si Si O Si Si O O O O O Si O O O Si Si O O Si O O Si Si O Si O O O O O Si O O Si O O O O O Si Si O O O O Si Si O O O O O O Si Si O O O O Si O Si O O O Hf Hf O Hf Hf O Hf Hf O O O O O O O O O Hf Hf Hf O O O O O O O Hf Hf Hf Hf O O O O Hf O O O Hf O O Hf O O O O O Hf O O O O O Hf O O O O Hf O Hf Hf Hf Hf O O O O O Hf B B O O O O O B B O", "tags": "1111100100001101100111010101011000010011100001010010110000011100101110112221112112112111112221111212111212121111121222121121221211121111121112211111111111", "positions_angstrom": [[6.496, 6.793, 9.813], [10.283, 8.506, 13.487], [1.99, 4.712, 10.755], [3.406, 0.926, 11.993], [7.329, 0.316, 9.989], [4.228, 0.771, 6.08], [3.615, 0.023, 8.434], [10.285, 6.394, 10.19], [8.544, 1.323, 6.196], [1.654, 8.799, 6.7], [7.317, 7.693, 6.177], [6.32, 3.353, 6.232], [8.046, 4.459, 10.999], [7.478, 3.301, 10.006], [10.498, 6.438, 8.621], [6.942, 5.68, 10.94], [9.407, 5.068, 10.43], [3.289, 8.769, 6.531], [4.272, 9.977, 7.049], [6.771, 8.278, 10.373], [0.991, 10.216, 11.924], [7.517, 5.74, 14.8], [1.027, 1.058, 5.911], [6.023, 3.037, 9.314], [3.034, 5.487, 8.097], [5.206, 2.131, 10.413], [7.544, 6.204, 6.82], [9.686, 7.714, 10.885], [8.376, 9.32, 8.06], [4.968, 1.341, 11.854], [9.3, 2.386, 12.88], [3.107, 3.1, 7.206], [0.102, 6.146, 7.041], [7.594, 2.522, 5.647], [7.888, 10.376, 5.78], [10.043, 1.921, 11.513], [9.104, 5.886, 6.513], [1.35, 9.315, 8.242], [2.406, 10.391, 12.712], [9.871, 10.473, 9.827], [1.241, 6.139, 10.776], [2.081, 4.222, 7.741], [1.308, 1.248, 7.517], [0.946, 4.78, 6.734], [2.177, 1.953, 5.133], [0.047, 2.239, 14.046], [8.712, 1.345, 7.84], [6.978, 9.692, 11.129], [7.343, 9.203, 6.78], [6.665, 4.953, 6.239], [5.361, 2.163, 13.207], [1.139, 9.95, 5.653], [5.741, 10.393, 11.865], [4.163, 5.49, 9.254], [8.544, 0.18, 8.964], [5.803, 9.532, 7.172], [6.145, 2.661, 7.71], [0.892, 7.412, 6.392], [7.179, 6.339, 8.398], [8.513, 3.772, 12.437], [1.554, 3.901, 9.342], [0.361, 0.706, 10.842], [2.012, 0.276, 8.628], [4.918, 3.121, 5.395], [3.563, 4.957, 10.633], [10.025, 1.533, 5.551], [1.676, 1.065, 9.969], [9.18, 8.147, 12.377], [5.331, 4.445, 9.0], [3.613, 2.255, 5.906], [4.903, 6.896, 9.476], [8.196, 9.424, 12.166], [1.915, 9.533, 21.018], [8.921, 7.862, 22.148], [0.182, 5.425, 20.54], [0.246, 6.144, 18.698], [8.931, 2.527, 20.013], [8.783, 1.684, 15.714], [8.93, 4.436, 21.046], [3.466, 5.253, 16.325], [5.497, 7.487, 18.274], [7.171, 6.617, 22.276], [0.181, 0.586, 15.714], [7.301, 0.954, 19.723], [5.419, 1.47, 21.722], [5.004, 9.443, 17.88], [1.531, 6.468, 16.634], [2.363, 7.877, 14.682], [2.218, 4.095, 17.3], [5.433, 1.595, 18.067], [3.662, 0.134, 21.555], [7.163, 0.134, 21.567], [5.418, 7.87, 22.142], [1.948, 4.316, 12.368], [3.704, 3.534, 19.512], [8.922, 5.725, 17.108], [2.218, 9.385, 17.538], [3.673, 9.056, 22.858], [0.108, 8.749, 18.96], [8.921, 1.466, 21.738], [0.317, 10.455, 17.791], [0.445, 7.608, 15.114], [3.622, 0.493, 17.596], [3.681, 5.428, 20.538], [3.6, 6.481, 18.534], [1.92, 1.47, 21.72], [7.363, 8.592, 18.166], [1.91, 6.963, 20.342], [6.956, 5.054, 16.5], [3.634, 1.004, 19.741], [8.858, 0.601, 17.564], [7.359, 3.155, 15.942], [1.965, 2.48, 19.819], [5.432, 4.442, 21.035], [6.961, 6.008, 18.566], [0.16, 0.132, 21.565], [5.412, 6.962, 20.336], [3.671, 6.615, 22.279], [9.876, 3.057, 16.654], [0.167, 9.052, 22.867], [5.316, 6.472, 16.573], [6.85, 0.094, 17.827], [7.16, 9.055, 22.867], [2.881, 6.535, 12.792], [1.93, 4.44, 21.037], [0.172, 6.611, 22.285], [7.214, 3.475, 19.472], [7.186, 5.426, 20.538], [0.14, 3.6, 19.277], [5.029, 3.978, 16.081], [8.389, 6.853, 12.968], [5.42, 9.535, 21.006], [5.59, 2.174, 15.187], [1.809, 1.41, 18.017], [0.289, 4.617, 17.231], [9.03, 7.446, 18.218], [5.425, 2.516, 19.92], [1.917, 7.865, 22.147], [8.243, 1.535, 13.734], [9.912, 5.983, 14.605], [0.023, 1.033, 19.717], [8.924, 6.959, 20.34], [8.915, 9.529, 21.021], [1.769, 7.584, 18.348], [2.54, 5.251, 13.228], [8.617, 6.15, 14.122], [9.976, 8.462, 16.638], [1.894, 0.589, 14.098], [2.795, 4.92, 14.519], [3.106, 8.929, 12.733], [6.875, 0.649, 15.904], [0.761, 1.131, 14.587], [2.8, 7.766, 13.405], [4.039, 1.159, 15.832]]}, "structure_after_r2SCAN": {"cell_angstrom": [10.5, 10.5, 28.0], "elements": "Si O Si O O O O Si Si Si O Si Si O O O O O Si O O O Si Si O O Si O O Si Si O Si O O O O O Si O O Si O O O O O Si Si O O O O Si Si O O O O O O Si Si O O O O Si O Si O O O Hf Hf O Hf Hf O Hf Hf O O O O O O O O O Hf Hf Hf O O O O O O O Hf Hf Hf Hf O O O O Hf O O O Hf O O Hf O O O O O Hf O O O O O Hf O O O O Hf O Hf Hf Hf Hf O O O O O Hf B B O O O O O B B O", "tags": "1111100100001101100111010101011000010011100001010010110000011100101110112221112112112111112221111212111212121111121222121121221211121111121112211111111111", "positions_angstrom": [[6.479, 6.784, 9.801], [10.209, 8.272, 13.262], [1.878, 4.669, 10.739], [3.233, 0.728, 12.171], [7.307, 0.311, 9.979], [4.228, 0.771, 6.08], [3.615, 0.023, 8.434], [10.058, 6.203, 10.118], [8.544, 1.323, 6.196], [1.654, 8.799, 6.7], [7.317, 7.693, 6.177], [6.32, 3.353, 6.232], [7.934, 4.366, 10.942], [7.24, 3.134, 10.164], [10.498, 6.438, 8.621], [6.902, 5.654, 10.926], [9.188, 4.852, 10.071], [3.289, 8.769, 6.531], [4.272, 9.977, 7.049], [6.679, 8.282, 10.356], [0.843, 10.139, 11.874], [7.112, 5.493, 14.692], [1.027, 1.058, 5.911], [5.853, 2.92, 9.338], [3.034, 5.487, 8.097], [4.948, 2.009, 10.402], [7.544, 6.204, 6.82], [9.307, 7.438, 10.833], [8.376, 9.32, 8.06], [4.754, 1.242, 11.87], [9.311, 2.388, 12.796], [3.107, 3.1, 7.206], [0.102, 6.146, 7.041], [7.594, 2.522, 5.647], [7.888, 10.376, 5.78], [9.939, 1.9, 11.377], [9.104, 5.886, 6.513], [1.35, 9.315, 8.242], [2.176, 10.178, 12.789], [9.868, 10.402, 9.789], [0.894, 5.933, 10.934], [2.081, 4.222, 7.741], [1.308, 1.248, 7.517], [0.946, 4.78, 6.734], [2.177, 1.953, 5.133], [0.121, 2.112, 13.802], [8.712, 1.345, 7.84], [6.89, 9.696, 11.097], [7.343, 9.203, 6.78], [6.665, 4.953, 6.239], [5.09, 2.113, 13.217], [1.139, 9.95, 5.653], [5.648, 10.372, 11.848], [4.107, 5.499, 9.286], [8.544, 0.18, 8.964], [5.803, 9.532, 7.172], [6.145, 2.661, 7.71], [0.892, 7.412, 6.392], [7.179, 6.339, 8.398], [8.594, 3.832, 12.376], [1.541, 3.875, 9.315], [0.32, 0.68, 10.798], [2.012, 0.276, 8.628], [4.918, 3.121, 5.395], [3.39, 5.167, 10.661], [10.025, 1.533, 5.551], [1.67, 1.046, 9.984], [8.944, 8.009, 12.309], [5.178, 4.344, 9.113], [3.613, 2.255, 5.906], [4.901, 6.872, 9.431], [8.093, 9.379, 12.147], [1.241, 9.309, 20.876], [8.247, 7.638, 22.006], [-0.492, 5.201, 20.397], [-0.388, 5.961, 18.544], [8.272, 2.311, 19.879], [8.168, 1.585, 15.594], [8.256, 4.212, 20.903], [2.849, 5.152, 16.321], [4.861, 7.317, 18.145], [6.498, 6.393, 22.134], [-0.395, 0.533, 15.572], [6.606, 0.703, 19.581], [4.745, 1.246, 21.58], [4.381, 9.28, 17.735], [0.968, 6.423, 16.548], [2.086, 7.651, 14.732], [1.494, 4.047, 17.24], [4.801, 1.428, 17.896], [2.988, -0.09, 21.413], [6.489, -0.09, 21.424], [4.744, 7.646, 21.999], [1.867, 4.093, 12.287], [3.031, 3.318, 19.373], [8.215, 5.658, 17.062], [1.569, 9.221, 17.409], [2.999, 8.832, 22.716], [-0.528, 8.598, 18.871], [8.248, 1.242, 21.596], [-0.314, 10.312, 17.642], [0.109, 7.642, 15.057], [2.978, 0.307, 17.466], [3.008, 5.205, 20.396], [2.97, 6.303, 18.39], [1.246, 1.246, 21.578], [6.728, 8.415, 18.046], [1.236, 6.739, 20.199], [6.326, 4.948, 16.378], [2.992, 0.776, 19.594], [8.242, 0.516, 17.462], [6.711, 3.01, 15.956], [1.257, 2.297, 19.666], [4.758, 4.218, 20.893], [6.198, 5.738, 18.441], [-0.514, -0.092, 21.423], [4.738, 6.738, 20.193], [2.997, 6.391, 22.136], [9.286, 3.041, 16.318], [-0.507, 8.828, 22.724], [4.722, 6.388, 16.408], [6.215, -0.073, 17.667], [6.487, 8.831, 22.724], [2.67, 6.321, 12.858], [1.257, 4.216, 20.894], [-0.502, 6.387, 22.143], [6.544, 3.237, 19.362], [6.512, 5.202, 20.396], [-0.553, 3.358, 19.193], [4.395, 3.874, 16.065], [8.073, 6.89, 13.112], [4.746, 9.311, 20.864], [4.958, 2.074, 15.199], [1.173, 1.259, 17.86], [-0.376, 4.665, 16.836], [8.437, 7.363, 18.118], [4.746, 2.295, 19.788], [1.243, 7.641, 22.004], [8.164, 1.607, 13.621], [9.512, 5.929, 14.783], [-0.609, 0.806, 19.586], [8.25, 6.735, 20.198], [8.241, 9.305, 20.878], [1.13, 7.441, 18.281], [2.234, 5.051, 13.229], [8.228, 6.064, 14.182], [9.417, 8.394, 16.516], [1.491, 0.123, 14.224], [2.16, 4.738, 14.547], [2.86, 8.708, 12.782], [6.284, 0.519, 15.747], [0.424, 0.949, 14.514], [2.55, 7.549, 13.458], [3.412, 1.009, 15.726]]}, "run_times": ["melt and quench of 2 cells with the learned potential PET-MAD, 64 runs (154 atoms): 2,157 to 5,452 s each on 4 vCPUs (AMD EPYC, Intel Xeon).", "r²SCAN relaxation, 128 runs (154 atoms): 102 to 802 s each on 16 vCPUs (AMD EPYC, Intel Xeon).", "HSE06 single point, 4 runs (154 atoms): 323 to 417 s each on 16 vCPUs (AMD EPYC)."]}